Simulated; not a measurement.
{"formula": "PdAuZn2", "space_group": "Fm-3m", "property": "relaxed structure and formation energy", "method": {"name": "r²SCAN", "program": "dft", "known_error": "On alloys and other crystals with few anions or none in our tests, it missed measured formation enthalpies by 0.05 eV per atom and volumes by 1.5% on average. Its competing phases and elements may have used any of our builds. Put on one zero, their energies agreed within 0.13 meV per atom in nine of ten, but about one magnetic run in fifty ended in another state."}, "notes": ["A learned potential took the relaxation's first steps, and DFT finished it. No distortion of lower symmetry was looked for, except any that an order of spins or orbitals brings, so the crystal may be unstable against one.", "The values with spin–orbit coupling rest on a further run, with no atom moved. All the others leave it out.", "The hull is built from a list of measured and predicted phases of these elements, in the same method. Most of those were relaxed by a learned potential and then loosely by DFT, which in a few left the potential's cell as it was.", "In our tests the cohesive energies of 22 transition metals missed by 0.4 eV per atom on average, and a compound carries its elements' errors in proportion.", "The states at the Fermi level are averaged over about 0.1 eV.", "The formation energy is relative to fcc Pd (ferromagnetic in r²SCAN, unlike the real metal; the moments lower that metal by about 10 meV per Pd atom), fcc Au and hcp Zn.", "The relaxed crystal is itself among the listed phases, one from the Materials Project."], "caution": "Some of these results are doubtful; see the notes after them.", "values": {"formation_energy_eV_per_atom": -0.405, "energy_above_hull_meV_per_atom": 9, "cohesive_energy_eV_per_atom": 3.02, "band_gap_eV": 0.0, "states_at_fermi_level_per_eV_per_atom": 0.29, "unenhanced_sommerfeld_coefficient_mJ_per_K2_per_mol_of_atoms": 0.69, "density_g_per_cm3": 12.24, "volume_Å3_per_atom": 14.72, "magnetic_order": "none", "formation_energy_with_spin_orbit_eV_per_atom": -0.411, "band_gap_with_spin_orbit_eV": 0.0, "states_at_fermi_level_with_spin_orbit_per_eV_per_atom": 0.3, "dimensions_of_bonding": 3, "is_polar": false, "nearest_neighbours_Å": {"Au–Zn": 2.67, "Pd–Zn": 2.67}, "neighbours": {"Pd": "8 Zn at 2.67 Å and 6 Au at 3.09 Å", "Au": "8 Zn at 2.67 Å and 6 Pd at 3.09 Å", "Zn": "4 Au at 2.67 Å, 4 Pd at 2.67 Å and 6 Zn at 3.09 Å"}, "lowest_mixture_of_other_formulas": [{"formula": "PdZn", "space_group": "P4/mmm", "share_of_atoms": 0.5, "formation_energy_eV_per_atom": -0.596, "structure_is_from": "the Materials Project"}, {"formula": "AuZn", "space_group": "P2_13", "share_of_atoms": 0.5, "formation_energy_eV_per_atom": -0.232, "structure_is_by_analogy": true}], "energy_above_that_mixture_meV_per_atom": 9}, "structure": {"cell": {"a": 6.176}, "sites": [["Pd", "4a", 0, 0, 0], ["Au", "4b", 0.5, 0.5, 0.5], ["Zn", "8c", 0.25, 0.25, 0.25]], "relaxed_in": "r²SCAN", "before_relaxation": {"source": "a calculated one from the Alexandria database", "space_group": "I4/mmm", "cell": {"a": 4.076, "c": 7.358}, "sites": [["Pd", "2a", 0, 0, 0], ["Au", "2b", 0, 0, 0.5], ["Zn", "4d", 0, 0.5, 0.25]]}}, "notes_on_the_results": {"notes": ["The crystal's relaxation moved far from the starting structure.", "The crystal's relaxation began in space group I4/mmm with 4 atoms in the primitive cell, and ended within 0.03 Å of the higher symmetry of space group Fm-3m.", "The AuZn in the mixture lies 10 meV per atom below a measured form, which is in space group Pm-3m (COD 1510322).", "Another structure of this formula, one from Alexandria in space group P4/mmm, lies 1 meV per atom above the crystal, which counts as a tie, and has nearly the same volume.", "No lower state came from starting with parallel spins."]}, "run_times": {"relaxation_and_ground_state": ["The learned potential PET-MAD, first guess at the structure, which DFT may not use (4 atoms): 16 s on 4 vCPUs (Intel Xeon).", "r²SCAN single point, 4 runs (4 atoms): from 8 s (600 k-points, light settings) to 12 s (600 k-points, spin-polarised, light settings) on 4 vCPUs (Intel Xeon), summing to 38 s.", "r²SCAN relaxation, 2 runs (4 atoms, 9×9×9 k-mesh): 9 s (2 steps) and 32 s (13 steps) on 4 vCPUs (Intel Xeon).", "r²SCAN relaxation (4 atoms, 3,888 k-points, 9 steps): 18 s on 16 vCPUs (Intel Xeon).", "r²SCAN single point with band energies (4 atoms, 9×9×9 k-mesh, bands at 307 k-points): 18 s on 4 vCPUs (Intel Xeon).", "r²SCAN single point with density of states (4 atoms, 13×13×13 k-mesh): 19 s on 4 vCPUs (Intel Xeon).", "r²SCAN+SOC single point with density of states (4 atoms, 13×13×13 k-mesh): 11 s on 16 vCPUs (AMD EPYC).", "Together these used 17 vCPU-minutes."]}}